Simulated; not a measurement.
{"formula": "NbRh3", "space_group": "Pm-3m", "property": "formation and cohesive energy", "units": {"formation energy": "eV per atom", "cohesive energy": "eV per atom"}, "notes": ["The measured volume is a single paper's, mostly at room temperature, and other papers' can differ from it by 1 or 2%.", "These energies are for 0 K, without zero-point motion, and without spin–orbit coupling unless their method names it.", "The starting structure is a measured one from the Crystallography Open Database, with 4 atoms in the primitive cell.", "A method without structure_from relaxed the crystal itself. Its time sums all of its runs on this crystal, with any search of magnetic orders. A method with structure_from starts from that ground state, whose runs its time leaves out, and so does one with relaxed_again_from, which then relaxes the crystal by its own method. Runs on elements and free atoms, which many crystals share, are mostly left out too. Machines differ, so like runs' times can differ severalfold. K-points are counted before symmetry."], "calculated": {"learned potentials": [{"method": "MACE-MPA-0 (a learned potential that was trained on PBE), at its own relaxed structure and not DFT's", "program": "UPET 0.3.1; MACE 0.3.16; ASE 3.30", "values": {"formation energy": -0.52}, "vCPU_hours": 0.22, "longest_run": "The learned potentials MACE-MPA-0, PET-MAD, PET-OMat and PET-OMATPES, relaxation in each (24 atoms): 26 s on 4 vCPUs (AMD EPYC)", "time_is_shared_with": ["PET-MAD", "PET-OMATPES", "PET-OMat"]}, {"method": "PET-MAD (a learned potential that was trained on r²SCAN), at its own relaxed structure and not DFT's", "program": "UPET 0.3.1; MACE 0.3.16; ASE 3.30", "values": {"formation energy": -0.58}, "vCPU_hours": 0.22, "longest_run": "The learned potentials MACE-MPA-0, PET-MAD, PET-OMat and PET-OMATPES, relaxation in each (24 atoms): 26 s on 4 vCPUs (AMD EPYC)", "time_is_shared_with": ["PET-OMATPES", "PET-OMat", "MACE-MPA-0"]}, {"method": "PET-OMat (a learned potential that was trained on PBE), at its own relaxed structure and not DFT's", "program": "UPET 0.3.1; MACE 0.3.16; ASE 3.30", "values": {"formation energy": -0.508}, "vCPU_hours": 0.22, "longest_run": "The learned potentials MACE-MPA-0, PET-MAD, PET-OMat and PET-OMATPES, relaxation in each (24 atoms): 26 s on 4 vCPUs (AMD EPYC)", "time_is_shared_with": ["PET-MAD", "PET-OMATPES", "MACE-MPA-0"]}, {"method": "PET-OMATPES (a learned potential that was trained on r²SCAN), at its own relaxed structure and not DFT's", "program": "UPET 0.3.1; MACE 0.3.16; ASE 3.30", "values": {"formation energy": -0.532}, "vCPU_hours": 0.22, "longest_run": "The learned potentials MACE-MPA-0, PET-MAD, PET-OMat and PET-OMATPES, relaxation in each (24 atoms): 26 s on 4 vCPUs (AMD EPYC)", "time_is_shared_with": ["PET-MAD", "PET-OMat", "MACE-MPA-0"]}], "the local density approximation": [{"method": "LDA", "program": "our DFT code", "notes": ["Its PAW files were made for PBE, and in tests two programs' LDA formation energies typically differed by 0.01 eV per atom, and by 0.02 in oxides."], "values": {"formation energy": -0.556}, "volume_above_measured_percent": -2.9, "vCPU_hours": 0.048, "longest_run": "Our DFT code, LDA relaxation (4 atoms, 3,456 k-points, 4 steps): 17 s on 4 vCPUs (AMD EPYC)"}], "GGAs": [{"method": "AM05", "program": "VASP 6.6.1", "values": {"formation energy": -0.543}, "volume_above_measured_percent": -1.4}, {"method": "BLYP", "program": "our DFT code", "values": {"formation energy": -0.524}, "volume_above_measured_percent": 7.7, "vCPU_hours": 0.06, "longest_run": "Our DFT code, BLYP relaxation (4 atoms, 3,456 k-points, 4 steps): 27 s on 4 vCPUs (Intel Xeon)"}, {"method": "PBE", "program": "VASP 6.6.1", "values": {"formation energy": -0.533}, "volume_above_measured_percent": 2.7}, {"method": "PBE", "program": "our DFT code", "values": {"formation energy": -0.534}, "volume_above_measured_percent": 2.7, "vCPU_hours": 0.077, "longest_run": "Our DFT code, PBE relaxation (4 atoms, 3,456 k-points, 4 steps): 24 s on 4 vCPUs (Intel Xeon)"}, {"method": "PBEsol", "program": "our DFT code", "values": {"formation energy": -0.547}, "volume_above_measured_percent": -0.9, "vCPU_hours": 0.049, "longest_run": "Our DFT code, PBEsol single point with band energies (4 atoms, 686 k-points, bands at 140 k-points): 11 s on 4 vCPUs (Intel Xeon)"}, {"method": "PBEsol", "program": "VASP 6.6.1", "values": {"formation energy": -0.546}, "volume_above_measured_percent": -0.9}, {"method": "revPBE", "program": "our DFT code", "values": {"formation energy": -0.529}, "volume_above_measured_percent": 3.9, "vCPU_hours": 0.062, "longest_run": "Our DFT code, revPBE relaxation (4 atoms, 3,456 k-points, 4 steps): 24 s on 4 vCPUs (Intel Xeon)"}, {"method": "RPBE", "program": "our DFT code", "values": {"formation energy": -0.526}, "volume_above_measured_percent": 4.4, "vCPU_hours": 0.052, "longest_run": "Our DFT code, RPBE relaxation (4 atoms, 3,456 k-points, 4 steps): 18 s on 4 vCPUs (AMD EPYC)"}], "GGAs with dispersion forces": [{"method": "BEEF-vdW", "program": "VASP 6.6.1", "values": {"formation energy": -0.519}, "volume_above_measured_percent": 4.0}, {"method": "optB86b-vdW", "program": "VASP 6.6.1", "values": {"formation energy": -0.542}, "volume_above_measured_percent": 0.9}, {"method": "optB88-vdW", "program": "VASP 6.6.1", "values": {"formation energy": -0.538}, "volume_above_measured_percent": 2.8}, {"method": "PBE+D3", "program": "our DFT code", "values": {"formation energy": -0.549}, "volume_above_measured_percent": -0.3, "vCPU_hours": 0.052, "longest_run": "Our DFT code, PBE+D3 relaxation (4 atoms, 3,456 k-points, 4 steps): 19 s on 4 vCPUs (AMD EPYC)"}, {"method": "rev-vdW-DF2", "program": "VASP 6.6.1", "values": {"formation energy": -0.542}, "volume_above_measured_percent": 1.1}, {"method": "revPBE+D3", "program": "our DFT code", "values": {"formation energy": -0.556}, "volume_above_measured_percent": -1.9, "vCPU_hours": 0.044, "longest_run": "Our DFT code, revPBE+D3 relaxation (4 atoms, 3,456 k-points, 2 steps): 11 s on 4 vCPUs (AMD EPYC)"}, {"method": "rVV10", "program": "VASP 6.6.1", "values": {"formation energy": -0.52}, "volume_above_measured_percent": 5.5}, {"method": "vdW-DF-cx", "program": "VASP 6.6.1", "values": {"formation energy": -0.545}, "volume_above_measured_percent": -0.4}, {"method": "vdW-DF2", "program": "VASP 6.6.1", "values": {"formation energy": -0.503}, "volume_above_measured_percent": 11.0}, {"method": "vdW-DF3-opt2", "program": "VASP 6.6.1", "values": {"formation energy": -0.543}, "volume_above_measured_percent": 0.8}, {"method": "BEEF-vdW, with its ensemble's spread", "program": "VASP 6.6.1", "relaxed_again_from": "r²SCAN", "uncertainty_of_the_calculation": {"formation energy": 0.04}, "values": {"formation energy": -0.519}}], "meta-GGAs": [{"method": "LAK", "program": "VASP 6.6.1", "values": {"formation energy": -0.533}, "volume_above_measured_percent": 5.3}, {"method": "MS2", "program": "VASP 6.6.1", "values": {"formation energy": -0.567}, "volume_above_measured_percent": -0.3}, {"method": "OFR2", "program": "VASP 6.6.1", "notes": ["In our tests this functional took one or more elements, which it isn't run on, to energies that seem too low by over 0.1 eV per atom. A compound could do the same."], "values": {"formation energy": -0.55}, "volume_above_measured_percent": -0.3}, {"method": "revTPSS", "program": "VASP 6.6.1", "notes": ["In our tests this functional took one or more elements, which it isn't run on, to energies that seem too low by over 0.1 eV per atom. A compound could do the same."], "values": {"formation energy": -0.544}, "volume_above_measured_percent": -0.5}, {"method": "r²SCAN", "program": "our DFT code", "values": {"formation energy": -0.575, "cohesive energy": 6.26}, "volume_above_measured_percent": 0.7, "vCPU_hours": 0.057, "longest_run": "Our DFT code, r²SCAN single point with band energies (4 atoms, 686 k-points, bands at 140 k-points): 13 s on 4 vCPUs (Intel Xeon)"}, {"method": "r²SCAN", "program": "VASP 6.6.1", "values": {"formation energy": -0.575, "cohesive energy": 6.24}, "volume_above_measured_percent": 0.8}, {"method": "r²SCAN", "program": "ABINIT 10.8.3", "values": {"formation energy": -0.577}, "volume_above_measured_percent": 0.9}, {"method": "r²SCAN+D3", "program": "our DFT code", "values": {"formation energy": -0.581}, "volume_above_measured_percent": -0.6, "vCPU_hours": 0.093, "longest_run": "Our DFT code, r²SCAN+D3 relaxation (4 atoms, 3,456 k-points, 4 steps): 40 s on 4 vCPUs (Intel Xeon)"}, {"method": "r²SCAN+D4", "program": "our DFT code", "values": {"formation energy": -0.568}, "volume_above_measured_percent": -0.1, "vCPU_hours": 0.074, "longest_run": "Our DFT code, r²SCAN+D4 relaxation (4 atoms, 3,456 k-points, 4 steps): 24 s on 4 vCPUs (AMD EPYC)"}, {"method": "r²SCAN+rVV10", "program": "our DFT code", "values": {"formation energy": -0.576, "cohesive energy": 6.64}, "volume_above_measured_percent": -0.2, "vCPU_hours": 0.063, "longest_run": "Our DFT code, r²SCAN+rVV10 single point with band energies (4 atoms, 686 k-points, bands at 140 k-points): 13 s on 4 vCPUs (Intel Xeon)"}, {"method": "r²SCAN-L", "program": "VASP 6.6.1", "notes": ["In our tests this functional took one or more elements, which it isn't run on, to energies that seem too low by over 0.1 eV per atom. A compound could do the same."], "values": {"formation energy": -0.519}, "volume_above_measured_percent": 2.5}, {"method": "SCAN", "program": "VASP 6.6.1", "values": {"formation energy": -0.606}, "volume_above_measured_percent": -0.3}], "hybrid functionals": [{"method": "B3LYP", "program": "our DFT code", "values": {"formation energy": -0.697}, "volume_above_measured_percent": 3.6, "vCPU_hours": 1.1, "longest_run": "Our DFT code, B3LYP relaxation (4 atoms, 500 k-points, 5 steps): 95 s on 16 vCPUs (AMD EPYC)"}, {"method": "HSE06", "program": "our DFT code", "values": {"formation energy": -0.713}, "volume_above_measured_percent": -0.9, "vCPU_hours": 0.63, "longest_run": "Our DFT code, HSE06 relaxation (4 atoms, 500 k-points, 5 steps): 54 s on 16 vCPUs (AMD EPYC)"}, {"method": "HSE06", "program": "VASP 6.6.1", "values": {"formation energy": -0.679}, "volume_above_measured_percent": -1.0, "notes_on_the_results": {"notes": ["Its formation energy is from bcc Nb (space group Im-3m) and fcc Rh (space group Fm-3m, ferromagnetic in the lowest state that our search found in HSE06, unlike the real metal)."]}}, {"method": "HSE06+D3", "program": "our DFT code", "values": {"formation energy": -0.734}, "volume_above_measured_percent": -4.5, "vCPU_hours": 0.9, "longest_run": "Our DFT code, HSE06+D3 relaxation (4 atoms, 500 k-points, 6 steps): 91 s on 16 vCPUs (AMD EPYC)"}, {"method": "HSEsol", "program": "our DFT code", "values": {"formation energy": -0.722}, "volume_above_measured_percent": -3.0, "vCPU_hours": 0.84, "longest_run": "Our DFT code, HSEsol relaxation (4 atoms, 500 k-points, 5 steps): 63 s on 16 vCPUs (AMD EPYC)"}, {"method": "PBE0", "program": "our DFT code", "values": {"formation energy": -0.748}, "volume_above_measured_percent": -0.8, "vCPU_hours": 0.9, "longest_run": "Our DFT code, PBE0 relaxation (4 atoms, 500 k-points, 5 steps): 90 s on 16 vCPUs (AMD EPYC)"}, {"method": "r²SCAN0", "program": "our DFT code", "values": {"formation energy": -0.782}, "volume_above_measured_percent": -1.8, "vCPU_hours": 4.6, "longest_run": "Our DFT code, r²SCAN0 relaxation (4 atoms, 500 k-points, spin-polarised, 5 steps): 8.9 min on 16 vCPUs (Intel Xeon)"}, {"method": "r²SCANh", "program": "our DFT code", "values": {"formation energy": -0.659}, "volume_above_measured_percent": -0.3, "vCPU_hours": 0.88, "longest_run": "Our DFT code, r²SCANh single point (4 atoms, 500 k-points, spin-polarised): 59 s on 16 vCPUs (Intel Xeon)"}], "the RPA": [{"method": "RPA", "program": "VASP 6.6.1", "structure_from": "r²SCAN", "uncertainty_of_the_calculation": {"formation energy": 0.03, "cohesive energy": 0.21}, "notes": ["The RPA's orbitals, r²SCAN's and not PBEsol's, were chosen here partly because they matched measured energies and volumes slightly better, in tests that may have included this crystal."], "values": {"formation energy": -0.55, "cohesive energy": 6.53}}]}, "without_a_value": [{"methods": ["AFQMC on cohesion, on r²SCAN in our DFT code"], "why": "Our set-up doesn't run it: As it's set up here, AFQMC walks closed shells at one k-point, so it takes only an insulator without moments, and this crystal isn't one."}, {"methods": ["diffusion Monte Carlo on cohesion, on r²SCAN in our DFT code"], "why": "Our set-up doesn't run it: As it's set up here, diffusion Monte Carlo takes only an insulator without moments, and this crystal isn't one."}]}